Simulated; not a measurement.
{"formula": "ZnCr2O4", "space_group": "Fd-3m", "property": "the elastic constants, and the bulk, shear and Young's moduli, in a hybrid", "method": {"name": "small strains in a hybrid, starting from the crystal as relaxed in HSEsol", "program": "dft", "run_in": "HSEsol", "as_run": ["The DFT code strained the relaxed crystal in HSEsol. Its stresses aren't corrected for its coarse k-mesh, since r²SCAN may not hold this insulator's state."], "in_general": "The crystal is strained slightly along each independent direction, in the hybrid that relaxed it and its own magnetic order. Each cell's atoms are relaxed on a coarse k-mesh, and r²SCAN's change of stress on a fine one corrects for that, except in a magnetic or correlated insulator, or where a strain nearly closes r²SCAN's gap. The moduli are Hill's means at 0 K. The DFT code relaxes the crystal and each strained cell's atoms, and gives the stresses. Our own scripts combine them and fit the constants."}, "caution": "Some of these results are doubtful; see the notes after them.", "structure": {"origin_choice": 2, "cell": {"a": 8.245}, "sites": [["Zn", "8a", 0.125, 0.125, 0.125], ["Cr", "16d", 0.5, 0.5, 0.5], ["O", "32e", 0.2616, 0.2616, 0.2616]], "relaxed_in": "HSEsol", "starting_structure": "a measured one from the Crystallography Open Database"}, "values": {"bulk_modulus_in_GPa": 215, "shear_modulus_in_GPa": 84, "Young's_modulus_in_GPa": 223}, "notes_on_the_results": {"notes": ["The DFT code strained the relaxed crystal in HSEsol. Its stresses aren't corrected for its coarse k-mesh, since r²SCAN may not hold this insulator's state.", "Elastic constants in GPa (atoms relaxed under strains of about 1%, averaged over magnetic domains): C₁₁ = 302, C₁₂ = 171, C₄₄ = 99.3.", "A polycrystal, by Hill's mean: bulk modulus 215 GPa, shear modulus 84.1 GPa, Young's modulus 223 GPa, Poisson's ratio 0.33."]}, "run_times": {"this_calculation": ["HSEsol relaxation in a fixed cell for the elastic constants, 5 runs (28 atoms, 32 k-points, spin-polarised): from 4.9 min (4 steps) to 29 min (8 steps) on 16 vCPUs, summing to 80 min."]}}